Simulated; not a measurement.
{"title": "Selective deposition: MoF₆ [molybdenum hexafluoride] on a layer of the inhibitor BuPO₃H₂ [butylphosphonic acid] on bare W(110)", "layer": {"each_molecule_binds_by": "BuPO₃H₂ → PC₄H₁₀O₃* + ½ H₂", "molecules_in_the_full_cell": 8, "molecules_per_nm2": 5.4, "note": "The layer is taken as given here, whether or not it would form and last at a process's temperature. Its groups differ in their H atoms, and by their shortest bonds the cell has 4 PC₄H₁₀O₃, 2 PC₄H₁₁O₃ and 2 PC₄H₉O₃."}, "notation": "A star marks what is bound to the surface, and an inhibitor's group is written as its formula in square brackets.", "series": [{"series": "Selective deposition: MoF₆ [molybdenum hexafluoride] on a layer of BuPO₃H₂ [butylphosphonic acid] on each surface", "what_changes": "the surface"}, {"series": "Selective deposition: each precursor on a layer of BuPO₃H₂ [butylphosphonic acid] on bare W(110)", "what_changes": "the precursor"}, {"series": "Selective deposition: MoF₆ [molybdenum hexafluoride] on a layer of each inhibitor on bare W(110)", "what_changes": "the inhibitor"}], "method": {"slab": "The slab was cut from the bulk crystal, with 4 atomic layers. The lowest 2 are held at the bulk's places. Its pattern was then repeated in a wider cell. Learned potentials proposed the layer's packing. For this record DFT relaxed all but the 42 held atoms of the slab's 228 (W₈₄P₈C₃₂H₈₀O₂₄), in a periodic cell of 12.94 by 12.94 Å at 118° (1.48 nm²) that is 32.5 Å high. Those atoms and that height are the full layer's.", "dft": "Plane-wave PAW DFT, with a cutoff of 570 eV (around which the plane waves fade out), a 2×2 mesh of k-points shifted from Γ by 0.5 and 0.5 of a step, Gaussian smearing of 0.2 eV and a dipole correction. Each gas is one molecule in a box, at the same cutoff. Structures were converged on r²SCAN+rVV10's own forces, to 0.05 eV/Å, or at worst 0.1, unless a doubt says otherwise, by our optimiser, in which a learned potential only chooses the next point. Each energy is then a single point with a search for lower electronic states, magnetic ones included. The values in optB88-vdW and rev-vdW-DF2 are such single points on r²SCAN+rVV10's structures, and not those methods' own minima or saddles.", "search": "The structures were proposed by the potential PET-MAD (PET-MAD-S 1.6, learned from r²SCAN without spin), with D3(BJ) added. For binding, the whole precursor was dropped on the layer from up to 24 starts, and the lowest were briefly annealed with the layer. A reaction's own start counts as bound too, unless the potential's way in to it has a hump that would hinder it. A lower start behind such a hump is noted, or listed as a reaction if it binds by over 1.8 eV. Each search's energies count from the lowest, in DFT, of a few forms of the layer alone, among them any lower one that it had itself made. These reactions were searched, unless a note says otherwise: the sort that is fastest on the clean face and up to two others, at the roomiest places that the layer leaves, and the likeliest of a few sorts of attack on the inhibitor. For each, the precursor was lowered into the layer from up to 24 starts, held with its bonds half made, and annealed. The lowest structures were climbed to saddles, or scanned along those bonds. Where the top was low, the precursor was also drawn back out by stages, to look for a higher point on its way in. DFT then converged the best path's top and its products, but didn't follow the path between them. A saddle has a negative curvature in DFT along the reacting bonds, and may have soft unstable motions besides. Where none was reached, the top is a structure that springs held, without the springs' energy, which can lie above or below the true saddle. Where the way in has a top too, the values are for the one whose free energy at 500 K is estimated to be higher, and each rate takes whichever is higher by its own method and temperature. Where DFT's top came out low enough for the way in to matter, that way was searched again, and its hump is given if DFT has it over 0.1 eV above the top. A second learned potential also annealed some of the best structures, and its structure is used where DFT found that clearly lower. Where that had lowered a saddle much, its products were also relaxed from there, and are given if they're clearly lower. A lower pose or path, or another reaction altogether, may exist.", "warnings": "The optimiser's points go through the program's interface for dynamics, which can warn of a trajectory's energy whenever the search jumps to an unrelated structure. A real change of electronic state at a given structure shows against its single point, and is then listed as a doubt.", "states": "All of these are r²SCAN+rVV10's, unless a key names another method. An atom's number is its place in the cell, and a bonded neighbour is any atom within about 1.3 times the sum of the covalent radii, which at a saddle can be a mere contact. Energies count from the surface before the step, with any arriving gas far away. Atoms' moments are Hirshfeld's. The dipole is the whole cell's, and is positive where its positive end is on top. The room above a site is the mean distance to the inhibitors' nearest heavy atom from points 1.5, 3 and 4.5 Å above it, each counted up to 6 Å. Positions are those of the precursor and the atoms that hold it, with the vacuum along +z.", "rates": "Rates are by transition-state theory, from each named method's energies on r²SCAN+rVV10's structures, with a value for each temperature. The spread is the range of the methods' logarithms. rev-vdW-DF2 and optB88-vdW are close kin, so their agreement shows little. Gases are ideal, with their translation, rigid rotation, symmetry number and spin. Estimated vibrations come from a rule of ours, which turns a gas's rigid motions into soft vibrations and is fitted to calculated ones, so their prefactors are only typical ones. On 919 calculated states, most of them outside that fit, it misses the free energy's thermal part by 12% on average (about 13-fold in a rate at 280 °C), and by far more with bulky ligands, so it's shifted to match a like calculated state where there is one. Every site is taken to cover 0.2 nm², to match the calculated one, to ignore its neighbours and to trap each molecule that strikes it while it's empty. Desorption follows from that by detailed balance. “At once” marks a constant over kT/h, about 10¹³ s⁻¹, where this theory fails and no spread is given. A reaction's rate is how fast an unreacted site is converted for good, if that were its only reaction. A product can fall back until its by-product leaves, or until a further step uses it up, which is assumed to take a second. Only the time that a site spends unreacted is counted, so a rate can exceed that step's. The rate includes the wait for a molecule, so it can't exceed the collisions, and methods that all reach that limit may still differ on the barrier. Tunnelling, other conformers and a weakly bound molecule's free gliding are left out, so the spread isn't the whole error. These are single steps on an ideal face, and not rates of growth."}, "known_errors": ["This method's transition states missed our check against measurements: r²SCAN+rVV10 put 18 of 19, mostly of small molecules on silicon and metals, lower against the gas than experiments do, and was off by 0.38 eV on average (76% of their mean size, or 3.7 decades in a rate at 250 °C), and rev-vdW-DF2 by 0.30 eV (59%). A second check judged r²SCAN+rVV10's mean errors by pass marks that we fixed beforehand. Its measurements are mostly of small molecules, and its desorptions mostly of weakly bound ones, near 200 K. The 55 free-energy barriers to desorption from metals were 22% off, mostly too high, which passes, but is no better than guessing one value for all (rev-vdW-DF2 was 30% off, mostly too low, and misses). Without Au and Ag r²SCAN+rVV10's error is 32%, which would miss. The 31 on bare oxides and graphite were 18% off, which passes (rev-vdW-DF2 was 29% off, and misses). The 20 prefactors of desorption were 1.5 decades off, mostly too high, which only just passes, but is no better than guessing one value for all. The 16 free-energy barriers to a first reaction on metals were 26% off, mostly too low, which misses (rev-vdW-DF2 was 26% off, mostly too low, and misses). The 14 free-energy barriers to a layer's decomposition on metals were 51% off, mostly too high, which misses, and is no better than guessing one value for all (rev-vdW-DF2 was 50% off, and misses). The worst was four times too high, in a perfect layer that left its fragments no free site, and 3 more layers gave no value. The 10 chances that a precursor reacts at a collision were 4.2 decades off, too high in 8, which misses, and is no better than guessing one value for all (rev-vdW-DF2 was 4.0 decades off, too high in 8, and misses). About half of those references are our estimates from the dose that saturates a face, whereas the calculation is for its best site. The 12 chances that H₂ or CH₄ reacts at a collision with a metal were 1.6 decades off, too high in 12, which passes (rev-vdW-DF2 was 1.0 decades off, too high in 10, and passes). The 43 full layers' densities were 27% off, which misses. On metals the outcome was right for 42 of 43 molecules that react on heating, and 18 of 27 that leave whole, which misses. Another 5 of its slowest cases hadn't ended. No rate was checked for a precursor of Mo, Ru or Hf, on a native oxide, or for any precursor on a layer.", "The layer is one packing in a small periodic cell, on an ideal slab, and a missing molecule repeats in every cell. A real layer has a range of gaps, and boundaries and dirt, and can spread aside to make room. A co-reactant can also change it, as by hydrolysing a silane's remaining ligands. So these numbers don't say whether a real film grows. No barrier in a layer has been checked against a measurement.", "Forty cases on layers were searched again, from another seed and with twice the effort. In r²SCAN+rVV10, 76 bound states moved by 0.06 eV on average (5% of the binding), and three were lower by 0.2 to 0.9 eV. 126 reactions' tops moved by 0.15 eV (13% of their mean distance from the gas's level): 12 were lower by 0.2 to 1.3 eV, and 14 higher by 0.2 to 1.0. So the fastest rate at 250 °C moved over a hundredfold on 17 of 75 faces. Both searches share their potentials and their rules for sites, and can miss the same path.", "Outside the rates, energies are electronic ones, extrapolated to no smearing, with no zero-point, thermal or entropy terms and no spin–orbit coupling. They hold for this slab and coverage, and the slab's size wasn't varied for this case.", "These are calculated steps on ideal slabs, and no forecast of whether or where a film grows, even where the methods agree. A rule that we built on such steps called 22 of 50 published cases of selective deposition rightly (44%), where always saying “no selectivity” gets 25."], "on_the_full_layer": {"the_layer_alone": {"room_above_the_roomiest_site_Å": 1.6, "work_function_eV": 2.25, "dipole_e_Å": 2.29}, "binding": {"doubts": ["Some of these results are doubtful; see the notes after them."], "value": {"quantity": "adsorption energy of the whole precursor, which is negative where it binds", "eV": {"r²SCAN+rVV10": -2.12, "optB88-vdW": -1.97, "rev-vdW-DF2": -1.71}, "agreement": "The slab's 3 methods with dispersion agree on the sign, and span 0.41 eV, or 19% of r²SCAN+rVV10's value."}, "held_by": "the charge that it has traded with the surface, with no bond or hydrogen bond, going by distances", "shortest_distances_Å": {"its F to an inhibitor's H": 2.29}, "height_of_its_Mo_above_the_undisturbed_layer's_highest_heavy_atom_Å": 0.6, "bader_charge_of_the_bound_molecule_e": -0.88, "notes_on_the_results": {"doubts": ["The bound precursor is partly or wholly an ion, with no bond to the face or the layer. Such ions repel, so this binding holds only for about one to a cell, and doesn't show that they would fill the sites. No hybrid checked that transfer of charge, which semilocal functionals tend to overstate."]}}, "reactions": [{"sort": "scission of its Mo–F bond", "equation": "MoF₆ → MoF₅* + F*"}, {"sort": "an attack at the inhibitor's own O–H", "equation": "[C₄H₁₀O₃P]H* + MoF₆ → [C₄H₁₀O₃P]MoF₅* + HF", "outcome": "DFT converged a saddle. On the way in between the inhibitors, the potential found no hump that lay above both its own top of the reaction and a level 1.1 eV under the gas.", "doubts": ["Some of these results are doubtful; see the notes after them."], "values": [{"quantity": "energy of the saddle, from the layer and the gas apart", "eV": {"r²SCAN+rVV10": -1.03, "optB88-vdW": -0.8, "rev-vdW-DF2": -0.43}, "agreement": "The slab's 3 methods with dispersion agree on the sign, and span 0.60 eV, or 58% of r²SCAN+rVV10's value."}, {"quantity": "barrier, from the bound precursor to the saddle", "eV": {"r²SCAN+rVV10": 1.09, "optB88-vdW": 1.17, "rev-vdW-DF2": 1.28}, "agreement": "The slab's 3 methods with dispersion span 0.19 eV, or 17% of r²SCAN+rVV10's value."}, {"quantity": "reaction energy with its last product in the gas, from the layer and the gas apart", "eV": {"r²SCAN+rVV10": -1.08, "optB88-vdW": -0.8, "rev-vdW-DF2": -0.47}, "agreement": "The slab's 3 methods with dispersion agree on the sign, and span 0.61 eV, or 56% of r²SCAN+rVV10's value."}], "states": [{"state": "the reaction's top", "energy_eV": -1.03, "lengths_Å": {"H174–F230": 1.17, "Mo229–O180": 2.88, "O180–H174": 1.16, "Mo229–F230": 3.46}, "height_of_its_Mo_above_the_undisturbed_layer's_highest_heavy_atom_Å": -1.3, "other_changes_among_the_surface's_own_bonds": "H102–O162 and H138–O199 formed, and O91–H102 parted", "bonded_neighbours_Å": {"H174": "O180 1.16, F230 1.17", "O180": "H174 1.16, P179 1.55", "Mo229": "F233 1.83, F234 1.85, F235 1.85, F232 1.92, F231 1.92", "F230": "H174 1.17"}, "bader_charges_e": {"H174": 0.69, "O180": -1.49, "Mo229": 2.63, "F230": -0.78}, "moments_muB": {"cell": 1.62, "H174": 0.0, "O180": 0.0, "Mo229": 1.3, "F230": 0.0}, "work_function_eV": 4.41, "dipole_e_Å": 0.51}, {"state": "the surface without what leaves", "energy_eV": -1.08, "lengths_Å": {"Mo229–O180": 2.15}, "height_of_its_Mo_above_the_undisturbed_layer's_highest_heavy_atom_Å": -2.1, "bonded_neighbours_Å": {"O180": "P179 1.52, Mo229 2.15", "Mo229": "F231 1.89, F235 1.90, F233 1.91, F234 1.91, F232 1.98, O180 2.15"}, "bader_charges_e": {"O180": -1.5, "Mo229": 2.64}, "moments_muB": {"cell": 1.71, "O180": 0.04, "Mo229": 1.38}, "work_function_eV": 4.39, "dipole_e_Å": 0.53}], "positions_Å": {"the reaction's top": "H174 10.33 3.30 17.08; P179 9.99 1.26 16.33; O180 9.53 2.47 17.19; Mo229 9.78 2.87 20.03; F230 11.24 4.03 17.11; F231 8.15 1.91 20.38; F232 11.30 4.03 19.86; F233 10.77 1.39 19.56; F234 9.93 3.12 21.85; F235 8.69 4.19 19.35"}, "notes_on_the_results": {"doubts": ["Its saddle wasn't followed down to the reactants and the products.", "In DFT its products didn't keep the equation's bonds while they lay together on the surface, so only their energy apart is given.", "The single point of the reaction's top lies 0.66 eV below the run that made its structure, so the two are probably in different electronic states."]}}], "not_searched": ["The clean face's reaction MoF₆ → MoF₄* + F* + F* wasn't searched here."], "note_on_the_rates": "They have each molecule wait as the bound ion, whose coverage isn't known. For the gas meeting an empty site, which is an upper limit, the fastest has a log10 rate of 4.2 per site per second at 250 °C in r²SCAN+rVV10.", "rates": {"celsius": [250, 400, 550], "gas_pressure_Pa": 10, "log10_collisions_with_a_site_per_second": [4.2, 4.1, 4.1], "the_whole_molecule": {"vibrations": "estimated", "entropy_of_adsorption_J_per_mol_K_at_400_C_and_1_bar": -142, "desorption": {"log10_prefactor_per_second_at_400_C": 15.3, "arrhenius_activation_energy_eV_at_400_C": {"r²SCAN+rVV10": 1.97, "rev-vdW-DF2": 1.56, "optB88-vdW": 1.82}, "log10_rate_constant_per_second": {"r²SCAN+rVV10": [-3.7, 0.6, 3.2], "rev-vdW-DF2": [0.3, 3.6, 5.7], "optB88-vdW": [-2.3, 1.7, 4.1], "spread": [4.0, 3.0, 2.5]}}, "log10_share_of_sites_taken_if_it_did_not_react": {"r²SCAN+rVV10": [0.0, 0.0, -0.1], "rev-vdW-DF2": [0.0, -0.1, -1.7], "optB88-vdW": [0.0, 0.0, -0.3], "spread": [0.0, 0.1, 1.6]}}, "reactions": [{"equation": "MoF₆ → MoF₅* + F*"}, {"equation": "[C₄H₁₀O₃P]H* + MoF₆ → [C₄H₁₀O₃P]MoF₅* + HF, where the inhibitor's group is in square brackets", "vibrations": "estimated", "over_its_transition_state_from_the_bound_molecule": {"log10_prefactor_per_second_at_400_C": 12.0, "arrhenius_activation_energy_eV_at_400_C": {"r²SCAN+rVV10": 1.0, "rev-vdW-DF2": 1.19, "optB88-vdW": 1.09}, "log10_rate_constant_per_second": {"r²SCAN+rVV10": [2.3, 4.5, 5.9], "rev-vdW-DF2": [0.5, 3.1, 4.7], "optB88-vdW": [1.5, 3.8, 5.3], "spread": [1.8, 1.4, 1.2]}}, "log10_chance_that_a_colliding_molecule_reacts_before_it_leaves": {"r²SCAN+rVV10": [0.0, 0.0, 0.0], "rev-vdW-DF2": [-0.2, -0.7, -1.1], "optB88-vdW": [0.0, 0.0, 0.0], "spread": [0.2, 0.7, 1.1]}, "log10_rate_per_site_per_second_if_it_were_the_only_reaction": {"r²SCAN+rVV10": [2.3, 4.0, 4.1], "rev-vdW-DF2": [0.5, 2.9, 3.0], "optB88-vdW": [1.5, 3.7, 4.1], "spread": [1.8, 1.1, 1.1]}}]}}, "on_the_layer_with_one_molecule_missing": {"the_layer_alone": {"room_above_the_roomiest_site_Å": 2.6, "work_function_eV": 2.07, "dipole_e_Å": 2.44}, "binding": {"value": {"quantity": "adsorption energy of the whole precursor, which is negative where it binds", "eV": {"r²SCAN+rVV10": -3.85, "optB88-vdW": -3.23, "rev-vdW-DF2": -2.75}, "agreement": "The slab's 3 methods with dispersion agree on the sign, and span 1.10 eV, or 29% of r²SCAN+rVV10's value."}, "held_by": "bonding of its F to the face's W and hydrogen bonding of its F to an inhibitor's H", "shortest_distances_Å": {"its F to an inhibitor's H": 1.4, "its F to the face's W": 2.11}, "height_of_its_Mo_above_the_undisturbed_layer's_highest_heavy_atom_Å": -4.0, "bader_charge_of_the_bound_molecule_e": -1.81, "notes_on_the_results": {"doubts": ["The search met a form of the layer that lies 0.16 eV below the one that it was given, and its energies count from that."]}}, "reactions": [{"sort": "scission of its Mo–F bond", "equation": "MoF₆ → MoF₅* + F*", "outcome": "Its products didn't keep their bonds as DFT relaxed them."}, {"sort": "an attack at the inhibitor's own O–H", "equation": "[C₄H₉O₃P]H* + MoF₆ → [C₄H₉O₃P]MoF₅* + HF", "outcome": "DFT converged a saddle.", "doubts": ["Some of these results are doubtful; see the notes after them."], "values": [{"quantity": "energy of the saddle, from the layer and the gas apart", "eV": {"r²SCAN+rVV10": -2.98, "optB88-vdW": -2.28, "rev-vdW-DF2": -1.81}, "agreement": "The slab's 3 methods with dispersion agree on the sign, and span 1.17 eV, or 39% of r²SCAN+rVV10's value."}, {"quantity": "barrier, from the bound precursor to the saddle", "eV": {"r²SCAN+rVV10": 0.87, "optB88-vdW": 0.95, "rev-vdW-DF2": 0.94}, "agreement": "The slab's 3 methods with dispersion span 0.08 eV, or 9% of r²SCAN+rVV10's value."}, {"quantity": "reaction energy with its last product in the gas, from the layer and the gas apart", "eV": {"r²SCAN+rVV10": -3.09, "optB88-vdW": -2.56, "rev-vdW-DF2": -2.14}, "agreement": "The slab's 3 methods with dispersion agree on the sign, and span 0.95 eV, or 31% of r²SCAN+rVV10's value."}], "states": [{"state": "the reaction's top", "energy_eV": -2.98, "lengths_Å": {"H156–F212": 0.96, "Mo211–O145": 2.14, "O145–H156": 2.03, "Mo211–F212": 2.95}, "height_of_its_Mo_above_the_undisturbed_layer's_highest_heavy_atom_Å": -4.0, "bonded_neighbours_Å": {"O145": "P143 1.54, Mo211 2.14", "H156": "F212 0.96", "Mo211": "F216 1.91, F213 1.93, F215 2.01, F217 2.06, F214 2.13, O145 2.14", "F212": "H156 0.96, W72 2.14"}, "bader_charges_e": {"O145": -1.49, "H156": 0.77, "Mo211": 2.31, "F212": -0.77}, "moments_muB": {"cell": 2.48, "O145": 0.04, "H156": 0.0, "Mo211": 2.08, "F212": 0.01}, "work_function_eV": 3.55, "dipole_e_Å": 1.22}, {"state": "the surface without what leaves", "energy_eV": -3.09, "lengths_Å": {"Mo211–O145": 2.12}, "height_of_its_Mo_above_the_undisturbed_layer's_highest_heavy_atom_Å": -4.1, "bonded_neighbours_Å": {"O145": "P143 1.54, Mo211 2.12", "Mo211": "F216 1.91, F213 1.93, F215 2.01, F217 2.06, F214 2.08, O145 2.12"}, "bader_charges_e": {"O145": -1.48, "Mo211": 2.33}, "moments_muB": {"cell": 2.44, "O145": 0.04, "Mo211": 2.04}, "work_function_eV": 3.47, "dipole_e_Å": 1.28}], "positions_Å": {"the reaction's top": "W72 7.73 0.54 12.57; W76 10.21 1.66 12.74; P143 6.33 2.59 15.74; O145 7.07 1.46 16.48; H156 6.81 0.02 15.08; Mo211 9.18 1.51 16.80; F212 7.67 0.13 14.68; F213 11.03 1.86 17.23; F214 9.91 1.61 14.81; F215 9.05 3.51 16.88; F216 8.77 1.34 18.66; F217 9.50 -0.52 16.68"}, "notes_on_the_results": {"doubts": ["Its saddle wasn't followed down to the reactants and the products.", "Its own way in had a hump, which isn't counted, since in the learned potential another pose gets to the face more easily. No path between the two was searched.", "In the learned potential its products didn't keep the equation's bonds while they lay together on the surface, so only their energy apart is given.", "The search met a form of the layer that lies 0.16 eV below the one that it was given, and its energies count from that."]}}], "not_searched": ["The clean face's reaction MoF₆ → MoF₄* + F* + F* wasn't searched here."], "note_on_the_rates": "The bound precursor hardly leaves at these temperatures, so its metal is taken up however slowly it then reacts.", "rates": {"celsius": [250, 400, 550], "gas_pressure_Pa": 10, "log10_collisions_with_a_site_per_second": [4.2, 4.1, 4.1], "the_whole_molecule": {"vibrations": "estimated", "entropy_of_adsorption_J_per_mol_K_at_400_C_and_1_bar": -166, "desorption": {"log10_prefactor_per_second_at_400_C": 16.6, "arrhenius_activation_energy_eV_at_400_C": {"r²SCAN+rVV10": 3.74, "rev-vdW-DF2": 2.64, "optB88-vdW": 3.12}, "log10_rate_constant_per_second": {"r²SCAN+rVV10": [-19.5, -11.4, -6.3], "rev-vdW-DF2": [-8.9, -3.2, 0.4], "optB88-vdW": [-13.5, -6.8, -2.6], "spread": [10.6, 8.2, 6.7]}}, "log10_share_of_sites_taken_if_it_did_not_react": {"r²SCAN+rVV10": [0.0, 0.0, 0.0], "rev-vdW-DF2": [0.0, 0.0, 0.0], "optB88-vdW": [0.0, 0.0, 0.0], "spread": [0.0, 0.0, 0.0]}}, "reactions": [{"equation": "[C₄H₉O₃P]H* + MoF₆ → [C₄H₉O₃P]MoF₅* + HF, where the inhibitor's group is in square brackets", "vibrations": "estimated", "over_its_transition_state_from_the_bound_molecule": {"log10_prefactor_per_second_at_400_C": 13.2, "arrhenius_activation_energy_eV_at_400_C": {"r²SCAN+rVV10": 0.87, "rev-vdW-DF2": 0.95, "optB88-vdW": 0.95}, "log10_rate_constant_per_second": {"r²SCAN+rVV10": [4.8, 6.7, 7.9], "rev-vdW-DF2": [4.1, 6.1, 7.4], "optB88-vdW": [4.1, 6.1, 7.4], "spread": [0.7, 0.6, 0.5]}}, "log10_chance_that_a_colliding_molecule_reacts_before_it_leaves": {"r²SCAN+rVV10": [0.0, 0.0, 0.0], "rev-vdW-DF2": [0.0, 0.0, 0.0], "optB88-vdW": [0.0, 0.0, 0.0], "spread": [0.0, 0.0, 0.0]}, "log10_rate_per_site_per_second": {"r²SCAN+rVV10": [4.1, 4.1, 4.1], "rev-vdW-DF2": [3.9, 4.1, 4.1], "optB88-vdW": [3.8, 4.1, 4.1], "spread": [0.3, 0.0, 0.0]}}]}}, "run_times": ["annealing of the layer with the learned potential PET-MAD and D3(BJ), 2 runs (210 to 228 atoms): 1,016 to 1,456 s each on 16 vCPUs (AMD EPYC, Intel Xeon).", "search for the precursor's poses on the layer with the learned potential PET-MAD and D3(BJ), 2 runs (217 to 235 atoms): 992 to 1,142 s each on 16 vCPUs (AMD EPYC).", "search for the precursor's reaction in the layer with the learned potential PET-MAD and D3(BJ), 4 runs (217 to 235 atoms): 3,055 to 7,835 s each on 16 vCPUs (AMD EPYC, Intel Xeon).", "r²SCAN+rVV10 relaxation of a molecule in the DFT code, with the learned potential PET-MAD choosing the steps, 2 runs (2 to 7 atoms): 30 to 32 s each on 8 vCPUs (AMD EPYC).", "r²SCAN+rVV10 single point of a molecule in the DFT code, with a search for lower electronic states, 2 runs (2 to 7 atoms): 26 to 32 s each on 8 vCPUs (AMD EPYC).", "r²SCAN+rVV10 relaxation, with the learned potential PET-MAD choosing the steps, 16 runs (210 to 235 atoms): 259 to 2,872 s each on 16 vCPUs (AMD EPYC, Intel Xeon).", "anneals by molecular dynamics, and relaxations with a learned potential, and not DFT, 6 runs (217 to 235 atoms): 58 to 224 s each on one shared H100.", "a run of the DFT code that needed more memory, 2 runs (217 to 235 atoms): 758 to 1,338 s each on 16 vCPUs (AMD EPYC, Intel Xeon).", "r²SCAN+rVV10 single point, with a search for lower electronic states, 14 runs (215 to 235 atoms): 663 to 3,840 s each on 32 vCPUs (AMD EPYC, Intel Xeon).", "r²SCAN+rVV10 relaxation, with the learned potential PET-MAD choosing the steps, 7 runs (215 to 235 atoms): 1,043 to 2,349 s each on 32 vCPUs (AMD EPYC, Intel Xeon).", "r²SCAN+rVV10 single point, with a search for lower electronic states, 10 runs (210 to 235 atoms): 1,503 to 8,159 s each on 16 vCPUs (AMD EPYC, Intel Xeon).", "r²SCAN+rVV10 search for a saddle in the DFT code, with the learned potential PET-MAD choosing the steps, 4 runs (217 to 235 atoms): 533 to 4,996 s each on 16 vCPUs (AMD EPYC, Intel Xeon).", "r²SCAN+rVV10 search for a saddle in the DFT code, with the learned potential PET-MAD choosing the steps, 3 runs (217 to 235 atoms): 5,762 to 11,158 s each on 32 vCPUs (AMD EPYC, Intel Xeon).", "rev-vdW-DF2 single point, with a search for lower electronic states, 2 runs (210 to 228 atoms): 828 to 2,301 s each on 16 vCPUs (AMD EPYC, Intel Xeon).", "optB88-vdW single point, with a search for lower electronic states, 2 runs (210 to 228 atoms): 942 to 968 s each on 16 vCPUs (AMD EPYC, Intel Xeon).", "rev-vdW-DF2 single point of a molecule in the DFT code, with a search for lower electronic states, 2 runs (2 to 7 atoms): 16 to 18 s each on 8 vCPUs (AMD EPYC).", "optB88-vdW single point of a molecule in the DFT code, with a search for lower electronic states, 2 runs (2 to 7 atoms): 19 to 21 s each on 8 vCPUs (AMD EPYC).", "rev-vdW-DF2 single point, with a search for lower electronic states, 11 runs (215 to 235 atoms): 332 to 1,099 s each on 32 vCPUs (AMD EPYC, Intel Xeon).", "optB88-vdW single point, with a search for lower electronic states, 11 runs (215 to 235 atoms): 379 to 1,408 s each on 32 vCPUs (AMD EPYC, Intel Xeon).", "r²SCAN+rVV10 held relaxation, with the learned potential PET-MAD choosing the steps, 2 runs (217 to 235 atoms): 441 to 1,061 s each on 16 vCPUs (AMD EPYC, Intel Xeon).", "r²SCAN+rVV10 held relaxation, with the learned potential PET-MAD choosing the steps, 2 runs (217 to 235 atoms): 851 to 1,538 s each on 32 vCPUs (AMD EPYC).", "search for the precursor's way in between the inhibitors with the learned potential PET-MAD and D3(BJ) (235 atoms): 2,570 s on 16 vCPUs (AMD EPYC)."]}